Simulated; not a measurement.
{"formula": "MgCoSnF6", "space_group": "P312", "property": "magnetic ordering temperature, exchange couplings and magnons", "method": {"name": "r²SCAN+U (U = 2.3 eV on Co) fit to collinear orders' energies, with a classical Monte Carlo", "program": "The DFT code and UppASD 6.0.2", "known_error": "On oxides and fluorides with a U it was mostly too low, and came within a quarter of the measured ordering temperature for 7 of 9 in our first test but only 1 of 11 in a second, where it gave 0.1 to 2 times the measured one, and it was far too high for a ferromagnetic iodide."}, "notes": ["These values belong to the calculated collinear order, which may well not be the real one, and another order would have others.", "The couplings are from the energies of collinear orders, with the relaxed crystal held. 16 runs were made, in cells of up to 36 atoms. The k-meshes have 18 to 48 points.", "The model leaves out anisotropy, which can hold a collinear order against a small gain.", "The Curie–Weiss temperature is much rougher than an ordering temperature, and can have the wrong sign where couplings compete.", "A coupling's neighbours are the number of such pairs that an atom of its first site has, on average.", "With the same couplings, quantum spins S would have mean-field and Curie–Weiss temperatures (S + 1)/S times as large as these classical ones.", "With a U the couplings and magnons may still be too strong. Classical spins order too low, which can hide that in the temperature.", "The values leave out spin–orbit coupling.", "The remaining notes are on the crystal's structure and ground state.", "In our tests on five chlorides and bromides, the gap in r²SCAN with a U was up to 1.5 eV too narrow. We have tested no fluoride, whose gap may be several eV too narrow.", "r²SCAN+U can choose the wrong magnetic order, or give one to a crystal that really has none."], "caution": "Some of these results are doubtful; see the notes after them.", "structure": {"cell": {"a": 5.324, "c": 5.084}, "sites": [["Mg", "1a", 0, 0, 0], ["Co", "1c", "1/3", "2/3", 0], ["Sn", "1f", "2/3", "1/3", 0.5], ["F", "6l", 0.0241, 0.3256, 0.7878]], "relaxed_in": "r²SCAN+U (U = 2.3 eV on Co)", "starting_structure": "a calculated one from the Alexandria database"}, "values": {"neel_temperature_K": null, "mean_field_temperature_K": null, "curie_weiss_temperature_K": -1.7, "model_keeps_the_order": false, "magnon_bandwidth_meV": null, "mean_spins_with_what_they_induce_μB": {"Co": 3.0}, "chief_couplings": [{"pair": "Co–Co", "distance_Å": 5.08, "neighbours": 2, "spins": "opposed", "J_meV": -0.08}, {"pair": "Co–Co", "distance_Å": 5.32, "neighbours": 6, "spins": "67% opposed", "J_meV": -0.03}, {"pair": "Co–Co", "distance_Å": 7.36, "neighbours": 6, "spins": "33% opposed", "J_meV": -0.01}, {"pair": "Co–Co", "distance_Å": 7.36, "neighbours": 6, "spins": "33% opposed", "J_meV": 0.0}]}, "ground_state": {"method": "r²SCAN+U", "program": "dft", "energy_above_hull_meV_per_atom": 65, "magnetic_order": "antiferromagnetic", "kind_of_order_is_decided_in_this_method": false}, "notes_on_the_results": {"notes": ["They are fitted to E = −Σ J e·e over pairs of unit vectors, so a positive J favours parallel spins. There are 5 couplings, out to 9.2 Å, which take in those of longer bonds. Of the couplings, 1 is too small to tell from none, and taken as none. The fit misses the energies by 0.00 meV per spin, where those energies span 0.32 meV per spin.", "All of one atom's couplings add up to: Co +0.19 meV. In such a sum each counts as positive where it favours this order. In the model, parallel spins lie 0.32 meV per spin above this order, with the structure held.", "Cooled in UppASD, the model ends in a spiral or canted state, 0.01 meV per spin below this order. That gain is 11.6% of the cooled state's energy. In that state the Co–Co pairs at 5.32 Å that are parallel in this order have a mean cosine of −0.50, and the Co–Co pairs at 5.32 Å that are opposed in this order have a mean cosine of −0.50.", "In a classical Monte Carlo (UppASD) the cooled state orders at 0.39 K, against 0.84 K in mean field. Since that state isn't the collinear order that was calculated, neither of its temperatures is given as a value.", "The remaining notes are on the crystal's structure and ground state.", "The magnetic order is undecided, since the lowest states are too close to rank with confidence."]}, "run_times": {"this_property": ["r²SCAN+U single point, 6 runs (18 atoms, spin-polarised): from 15 s (48 k-points) to 26 s (36 k-points) on 4 vCPUs (AMD EPYC), summing to 2.0 min.", "r²SCAN+U single point, 10 runs (36 atoms, spin-polarised): from 12 s (18 k-points) to 27 s (24 k-points) on 16 vCPUs, summing to 3.0 min.", "UppASD, classical Heisenberg Monte Carlo temperature scan with the model's ground state (2 spins and 20 couplings per cell, supercells of some thousands of spins): 26 s on 16 vCPUs (AMD EPYC).", "Together these used 64 vCPU-minutes."]}}